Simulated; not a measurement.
{"formula": "NaMgF3", "space_group": "Pnma", "property": "electric field gradients and quadrupole couplings", "method": {"name": "r²SCAN", "program": "dft", "known_error": "In our tests on 74 crystals, 83 quadrupole couplings of various elements lay typically 10% from the measured ones, and within 25% four times in five, though small ones can be far off."}, "notes": ["The gradients are for atoms at rest. Vzz is the tensor's principal value of largest size. A coupling is the size of eQVzz/h, for the isotope's tabulated quadrupole moment Q (Stone, IAEA, INDC(NDS)-0833, 2021). A site's number counts its element's sites in the structure's order.", "The remaining notes are on the crystal's structure and ground state.", "The gap of a halide in r²SCAN is typically 25 to 35% too narrow, by our tests."], "caution": "Some of these results are doubtful; see the notes after them.", "values": {"sites": {"Na": {"Vzz_1e21_V_per_m2": -0.61, "asymmetry": 0.15, "Vzz_axis": "at 57° to its shortest bond (to F)", "isotope": "23Na", "quadrupole_coupling_size_MHz": 1.52, "highest_NQR_line_MHz": 0.764}, "Mg": {"Vzz_1e21_V_per_m2": 0.123, "asymmetry": 0.91, "isotope": "25Mg", "quadrupole_coupling_size_MHz": 0.594, "highest_NQR_line_MHz": 0.159}, "F1": {"Vzz_1e21_V_per_m2": 3.71, "asymmetry": 0.2}, "F2": {"Vzz_1e21_V_per_m2": 3.67, "asymmetry": 0.09}}}, "structure": {"cell": {"a": 5.483, "b": 7.622, "c": 5.318}, "sites": [["Na", "4c", 0.0523, 0.25, 0.486], ["Mg", "4a", 0, 0, 0], ["F", "4c", 0.469, 0.25, 0.595], ["F", "8d", 0.2039, 0.5498, 0.7009]], "relaxed_in": "r²SCAN", "starting_structure": "a measured one from the Crystallography Open Database"}, "ground_state": {"method": "r²SCAN", "program": "dft", "energy_above_hull_meV_per_atom": 0, "magnetic_order": "none"}, "notes_on_the_results": {"notes": ["Among the atoms of Na, Vzz lies along 2 different directions.", "Where the asymmetry is near 1, Vzz's sign and axis say little.", "The remaining notes are on the crystal's structure and ground state.", "Only estimates put some other structures of this formula higher, so one may still be lower. They rest partly on a stored DFT result in the DFT code's r²SCAN, and partly on a structure that a learned potential relaxed, and DFT didn't."]}, "run_times": {"this_property": ["r²SCAN single point with electric field gradients (20 atoms, 200 k-points): 14 s on 4 vCPUs (AMD EPYC)."]}}